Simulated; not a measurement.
{"formula": "Cd4SeS3", "space_group": "Pmn2_1", "property": "point defect", "of": {"defect": "Cd vacancy", "site": ["Cd", "2a", 0, 0.163, 0]}, "method": {"name": "r²SCAN+rVV10 supercell at one k-point, searched from several starting structures in PBEsol, corrected for its size, and set against HSE06's band edges", "program": "VASP 6.6.1, with our DFT code for the band edges and the permittivity, and pydefect 0.10.1 for the correction", "known_error": "This sort of defect wasn't checked systematically, but donors' levels deeper than 0.1 eV were 0.4 eV from measured ones on average, and anion vacancies' 0.6 eV, and localised holes were up to 0.8 eV too deep; formation energies were 0.5 eV off for Schottky and Frenkel pairs, nearly all in halides, and a like calculation of neutral oxygen vacancies was 0.8 eV off."}, "notes": ["Charges from +4 to −2 were calculated, in a supercell of 48 atoms whose images lie 9.9 Å apart. There, at one mean-value k-point, away from Γ, VASP relaxed 54 defect structures with PBEsol, and then, with r²SCAN+rVV10, the best at each charge that the defect held. A relaxation stops, often at its first step in the second functional, once it is predicted to gain under 4 meV more in the first or 8 meV in the second, and that gain is counted. One that runs out of steps may have up to 50 meV left. The size correction (after Kumagai and Oba) uses a static permittivity of 8.8 to 9.4 by axis. Of three sites it is on the one that is lowest at a charge of −2, by 0.02 and 0.03 eV in PBEsol. Its other charges were started only there, and on another site its levels may differ.", "At a charge of 0 or above, the vacancy's holes can bond the anions around it in many ways. So further starting structures brought those anions together, or moved one towards the empty site. The most promising new structures, if any, were also relaxed in r²SCAN+rVV10, and count where it finds them clearly lower. A still lower one isn't ruled out.", "The remaining notes are on the crystal's structure and ground state.", "The gap in r²SCAN+rVV10 is typically 20 to 30% too narrow, by our tests."], "caution": "Some of these results are doubtful; see the notes after them.", "values": {"host_band_gap_eV": 2.04, "stable_charges": [2, -1, -2], "further_charges_may_be_stable": true, "transition_levels": [{"charges": "+2/-1", "above_valence_band_eV": null, "below_conduction_band_eV": null}, {"charges": "-1/-2", "above_valence_band_eV": 1.08, "below_conduction_band_eV": 0.96, "kind": "hole localised at the defect"}], "formation_energy_with_fermi_level_at_valence_band_top_eV": {"+4": 1.97, "+3": 1.63, "+2": 1.41, "0": 2.66, "-1": 3.22, "-2": 4.3}, "formation_energy_with_fermi_level_in_mid_gap_eV": 2.19, "growth_for_these_energies": {"favours_the_defect": "most", "chemical_potentials_from_elements_at_0_K_eV": {"Cd": -1.45}, "in_equilibrium_with": ["elemental Se", "solid CdSe from the Materials Project"]}, "opposite_growth": {"chemical_potentials_from_elements_at_0_K_eV": {"Cd": 0.0}, "in_equilibrium_with": ["elemental Cd"], "adds_to_formation_energy_eV": 1.45}, "unpaired_electrons": {"+2": 0, "-1": 1, "-2": 0}, "capture_of_a_carrier": {"charge_before": -1, "captures": "electron", "zero_phonon_line_eV": 0.96, "relaxation_energy_eV": 0.48, "mean_phonon_energy_meV": 16, "huang_rhys_factor": 29.8, "classical_barrier_to_nonradiative_capture_eV": 0.12, "emission_peak_if_radiative_eV": 0.49, "emission_width_at_300_K_eV": 0.37}}, "structure": {"cell": {"a": 8.371, "b": 7.25, "c": 6.812}, "sites": [["Cd", "2a", 0, 0.163, 0], ["Cd", "2a", 0, 0.8217, 0.4838], ["Cd", "4b", 0.2439, 0.6624, 0.9828], ["Se", "2a", 0, 0.1649, 0.6116], ["S", "2a", 0, 0.8295, 0.1113], ["S", "4b", 0.2491, 0.3342, 0.1104]], "relaxed_in": "r²SCAN+rVV10", "starting_structure": "a calculated one from the Alexandria database"}, "ground_state": {"method": "r²SCAN+rVV10", "program": "our DFT code", "energy_above_hull_meV_per_atom": 2, "magnetic_order": "none"}, "notes_on_the_results": {"notes": ["Aligned by the mean electrostatic potential, HSE06's valence-band top lies 0.34 eV below r²SCAN+rVV10's, and its conduction-band bottom 0.26 eV above r²SCAN+rVV10's, whose gap is 1.45 eV with the supercell's settings. Unless it is said below, a deep level stays put while those edges move, so its depth changes by that edge's shift.", "The level (+2/−1) isn't settled, since if the localised hole comes out too deep, it comes out too near the valence band. The crossing (+2/−2) doesn't depend on that, and lies 0.72 eV above the valence-band top. At the level (−1/−2) the hole is localised on a single S (one with 3 Cd neighbours). Its energy is taken from the orbital that it empties, in the distorted cell with that orbital filled, since r²SCAN would spread it out, and moves with the valence-band top from r²SCAN to HSE06.", "At a charge of −2, its 3 nearest S (at first 2.54 Å away) move about 0.15 Å inwards, and its nearest Se (at first 2.65 Å away) moves about 0.3 Å inwards. At a charge of +2, one Se atom nearby moves 3.1 Å, into the empty site, and then has 3 S at 2.42 to 2.53 Å. At a charge of −1 the defect has the localised hole. 63% of its orbital is on one S, with 10% on one Se nearby. The S's 3 bonds to Cd, of 2.48 Å, lengthen by 0.08 Å. The S moves 0.45 Å relative to those neighbours.", "At a charge of 0 it or the atoms near it can rearrange, but the best such structure that was found misses being stable by 0.05 eV where it comes nearest: one S atom nearby moves 1.4 Å towards the site, and then has 1 Se at 2.27 Å and 2 Cd at 2.64 Å.", "These energies put the crystal 2 meV per atom above its competing phases of other formulas, which is within the functional's error, so it is taken as level with them, which narrows the chemical potentials' range or fixes them.", "At a charge of −1 the defect can capture an electron from the conduction-band bottom, which frees 0.96 eV. The atoms then move, by 5.6 amu^½ Å in mass-weighted distance, and give 0.48 eV to phonons, so the emission peaks at 0.49 eV. Of that relaxation, 0.12 eV is the correction for the cell's size, mostly for the ions' polarisation beyond it. The motion and its forces are only those within the cell. By the forces that set off that motion, the phonons' mean energy is 16 meV, and so the Huang–Rhys factor is 30. That makes the band 0.20 eV wide at half its height in the cold, and 0.37 eV at 300 K. The two states' parabolas cross 0.12 eV up, which is the classical barrier to capture without light. Any error in HSE06's gap passes into these energies. Stiff modes rule the phonons' mean energy, so the Huang–Rhys factor is a lower bound. In our tests in GaN, this method's emission peaks were 0.15 to 0.9 eV too low.", "These numbers aren't settled, and are only for information. Counted from the valence-band top, the runs put the level (+2/−1) at 0.60 eV.", "The size correction reaches 1.9 eV, so the energy at a charge of +4 is less sure. At a charge of +2 it has in effect become Se on Cd's site beside a vacancy of Se. No barrier to that change was calculated, so a plain vacancy may persist, with other levels. Only the nearest neighbours are listed, so longer bonds may be left out."]}, "run_times": {"this_property": ["Our DFT code, r²SCAN single point, 2 runs (16 atoms): 15 s (24 k-points) and 40 s (96 k-points) on 4 vCPUs (AMD EPYC).", "Our DFT code, r²SCAN single point with band energies (16 atoms, 24 k-points, bands at 72 k-points): 18 s on 16 vCPUs (AMD EPYC).", "Our DFT code, r²SCAN single point with band energies (16 atoms, 24 k-points, bands at 5 k-points): 21 s on 4 vCPUs (AMD EPYC).", "Our DFT code, HSE06 single point (16 atoms, 36 k-points): 2.8 min on 16 vCPUs (AMD EPYC).", "Our DFT code, r²SCAN single point with band energies (16 atoms, 54 k-points, bands at 4 k-points): 33 s on 4 vCPUs (Intel Xeon Platinum 8259CL).", "Our DFT code, r²SCAN DFPT Γ-point phonons, permittivity and Born charges with their ground state (16 atoms, 36 k-points, 100-point k-mesh for the density and further k-points of its own for the field's response): 7.2 min on 4 vCPUs (Intel Xeon 6975P-C).", "pydefect, finite-size charge corrections, 57 runs: 2 to 3 s each on 4 vCPUs, summing to 2.0 min.", "Its runs, timed or not, include those on the perfect crystal, and any on an element, but not those behind its hull of competing phases."]}}